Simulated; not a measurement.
{"step": "Mo(CO)4* → Mo(CO)3* + CO*", "face": "β-Mo₂N(001)", "about": "Part of a network of reactions for the thermal atomic layer deposition of Mo2N on itself. The slab was cut from the crystal at rev-vdW-DF2's lattice (a = 4.244, c = 7.987 Å), and is 10.3 Å thick, with its lowest 67% of atoms held and Mo and N outermost. In rev-vdW-DF2 it had the lowest surface energy of 12 endings with the film's own formula, of 8 low-index faces that aren't polar, each in its smallest cell. In rev-vdW-DF2's tests of this slab with Cl, CO and an adatom, a finer k-mesh than the energies' moved an energy of adsorption by up to 0.03 eV (1.3%), a wider cell (where the site was the same) by 0.01 eV (0.4%), and more held layers by 0.01 eV (0.6%), where the percentages are of those energies' mean size. In rev-vdW-DF2 3.5% of the bulk crystal's phonon modes are imaginary, down to 125i cm⁻¹, so it may distort, though this slab didn't. By that functional's static energies this ending would take up more N wherever the film is stable, so a lone fragment here binds to a face that would probably be partly covered. Vibrations are taken on a rigid slab, so by the reduced mass the stretch of a bond to one of its N, other than H's, can be a quarter or more too low. The film is taken to be this form of the crystal, though it may grow in another, or be amorphous.", "method": "Plane-wave PAW DFT in our DFT code. rev-vdW-DF2 made the structures and vibrations, from starts that learned potentials proposed, and r²SCAN+rVV10, optB88-vdW and RPBE are single points on those structures. optB88-vdW is close kin to rev-vdW-DF2, so their agreement shows little, and RPBE has no dispersion, so it binds large fragments too weakly. A star marks what is adsorbed. Each fragment is alone in its cell on a clean face, where a film that grows is crowded and rough. Energies are electronic, with no zero-point energy unless they say so. The slab is Mo72N36, with its lowest 72 atoms held, in a cell of 1.08 nm² by 27.5 Å, with a dipole correction. Its k-mesh is 2×2 shifted for structures and 3×3 shifted for energies, which are extrapolated from a Gaussian smearing of 0.2 eV. Each energy had a search for lower electronic states. rev-vdW-DF2's also tested for a magnet, and the other methods have spin only where it found one. Wavenumbers are with the slab held still, so by the reduced mass the stretch of a bond to one of its atoms is too low, by up to about half where that atom is much the lighter. Reactants and products are each at their lowest found, and apart, from runs that aren't among those timed here. Atoms count as bonded within 1.22 times the sum of their covalent radii plus 0.1 Å, and hollows of different stacking aren't told apart.", "search": "The learned potential PET-MAD began 18 scans and 40 guesses with the bonds half made, and refined the lowest, which it also tried at 24 other places. Another learned potential climbed from 32 copies of the lowest tops. DFT tried 4 of the lowest paths, and a lower one may exist. Moves between sites and conformers are taken to be faster than the step. One calculator jumped between all these structures, which is the likely cause of any warning on its trajectory's energy.", "known_errors": ["Against 15 barriers of small molecules on Ru, Rh, Ir and NiAl, derived from measurements (three are those of functionals that match molecular beams, one of them RPBE), the mean absolute error was 0.41 eV (46% of the mean size) in rev-vdW-DF2, 0.50 (55%) in r²SCAN+rVV10, 0.35 (39%) in optB88-vdW and 0.16 (18%) in RPBE. On average rev-vdW-DF2 put the 7 from the gas 0.56 eV (77%) too low, the 5 splittings on the surface 0.29 eV (31%) too low and the 3 recombinations 0.28 eV (22%) too high. In rev-vdW-DF2, 29 differences between them of over 0.2 eV (0.87 on average) were 58% off, and 86% had the right sign. So rev-vdW-DF2 missed our pass mark (0.2 eV and 25%, with differences under 50% off and 85% right in sign). RPBE met it. Trends between faces are barely tested. No measured case had a halogen, a precursor or a large ligand, or was on Mo or a silicide.", "In all 26 whole reactions that were checked against tabulated enthalpies (of metal halides, carbonyls and RuO₄), all four methods put the way from the gaseous precursor to the film too far uphill, by a mean 1.6 to 1.9 eV a molecule (47% to 57% of the mean size). Their spread doesn't show this error, and how it's shared among the steps is unknown.", "A random 162 steps were searched again on PET-MAD alone, about three times as hard and from another seed. In rev-vdW-DF2 its top was over 0.1 eV lower (about 14% of a typical barrier) in 24, and that much higher in 11. Only 10 of the lower ones were converged saddles that lead to the products, and those were at most 0.5 eV lower.", "As a test of the program alone, VASP made r²SCAN+rVV10 single points on the same structures for 1099 steps of smaller fragments without spin. Its barriers differed from our DFT code's by a mean 0.004 eV (0.6% of their mean size), and by at most 0.03."], "outcome": "The top is a saddle that was converged on DFT's forces, with a negative curvature along its mode. DFT relaxations from its two sides gave the structures before and after it. Those could stop at 0.05 eV/Å, so either may be a shelf and no true minimum.", "in_rev-vdW-DF2": {"apart": {"Mo(CO)4*": "Mo to 3 Mo and 1 N; C to 1 Mo; O to 1 Mo (×2); C to 4 Mo; C to 2 Mo; O to 2 Mo", "Mo(CO)3*": "Mo to 2 Mo and 1 N; C to 4 Mo; O to 1 Mo (×3); C to 2 Mo", "CO*": "C to 4 Mo; O to 1 Mo"}, "along_the_path": {"before": {"eV_against_the_top_on_the_structures_mesh": -0.23, "parting_Mo1–C6_Å": 2.15, "bonded": "Mo to 4 Mo and 1 N; C to 2 Mo (×2); O to 2 Mo (×2)"}, "top": {"eV_against_the_top_on_the_structures_mesh": 0.0, "parting_Mo1–C6_Å": 2.63, "bonded": "Mo to 4 Mo and 1 N; C to 2 Mo (×2); O to 2 Mo (×2); C to 1 Mo"}, "after": {"eV_against_the_top_on_the_structures_mesh": -0.05, "parting_Mo1–C6_Å": 3.41, "bonded": "Mo to 3 Mo and 1 N; C to 2 Mo; O to 2 Mo (×2); C to 4 Mo; C to 1 Mo; O to 1 Mo"}}, "at_the_top": {"bonds_to_the_slab_Å": {"Mo1–N(s)": [2.17], "Mo1–Mo(s)": [2.68, 2.81, 3.15, 3.27], "C4–Mo(s)": [2.12, 2.25], "O5–Mo(s)": [2.19, 2.35], "C6–Mo(s)": [2.11, 2.11], "O7–Mo(s)": [2.18, 2.34], "C8–Mo(s)": [2.49]}, "own_bonds_Å": {"Mo1–C2": 2.02, "C2–O3": 1.16, "Mo1–C4": 2.08, "C4–O5": 1.33, "Mo1–C6": 2.63, "C6–O7": 1.34, "Mo1–C8": 1.97, "C8–O9": 1.22}, "bader_charge_e": -2.25, "bader_charges_e": {"Mo1": 1.19, "C2": 0.79, "O3": -1.09, "C4": -0.07, "O5": -1.1, "C6": -0.13, "O7": -1.09, "C8": 0.41, "O9": -1.16}, "work_function_eV": {"clean": 4.15, "with_it": 5.13}, "d_band_centre_of_the_bonded_atoms_when_clean_eV": -0.3, "largest_move_of_a_slab_atom_Å": 0.38, "wavenumbers_cm-1": "13 35 71 82 121 134 177 187 238 258 303 334 359 373 398 408 422 430 445 478 502 510 543 1043 1094 1573 1966", "structure_Å": "Mo1 0.00 0.00 1.73; C2 -0.42 -0.13 3.70; O3 -0.70 -0.25 4.82; C4 -1.96 0.28 1.08; O5 -3.26 0.21 1.36; C6 0.40 2.49 0.99; O7 0.36 3.79 1.32; C8 0.04 -1.97 1.81; O9 -0.04 -3.18 1.92; Mo(s) 1.93 -1.34 -0.37; Mo(s) -1.07 1.65 -0.27; N(s) 0.49 0.13 -0.37; Mo(s) -1.19 -1.35 -0.26; Mo(s) 1.95 1.75 -0.22; Mo(s) -4.02 -1.27 -0.30; Mo(s) -4.00 1.54 -0.23; Mo(s) 1.87 4.60 -0.27; Mo(s) -0.96 4.56 -0.23"}}, "doubts": ["Some of these results are doubtful; see the notes after them."], "notes_on_the_results": {"doubts": ["Mo(CO)4* has a ligand that touches its Mo only by another atom than the usual C, which is 3.34 Å away.", "Mo(CO)3* has a ligand that touches its Mo only by another atom than the usual C, which is 2.81 Å away.", "On a rigid slab the saddle has no imaginary mode, so its lowest one is left out of the rates."]}, "run_times": ["a search for a fragment's poses with the learned potential PET-MAD (117 atoms): 2,791 s on 16 vCPUs (Intel Xeon).", "a search for a step's saddles with the learned potential PET-MAD (117 atoms): 3,105 s on 16 vCPUs (AMD EPYC).", "rev-vdW-DF2 search for a saddle and its ends in our DFT code, with the learned potential PET-MAD choosing the steps, 2 runs (117 atoms): 3,039 to 4,688 s each on 16 vCPUs (AMD EPYC, Intel Xeon).", "rev-vdW-DF2 relaxation of a slab in our DFT code (108 atoms): 56 s on 16 vCPUs (AMD EPYC).", "rev-vdW-DF2 single point on a slab in our DFT code, with a search for lower electronic states, 3 runs (108 to 117 atoms): 31 to 1,487 s each on 16 vCPUs (AMD EPYC, Intel Xeon).", "r²SCAN+rVV10 single point on a slab in our DFT code, with a search for lower electronic states, 2 runs (108 to 117 atoms): 210 to 227 s each on 16 vCPUs (AMD EPYC).", "optB88-vdW single point on a slab in our DFT code, with a search for lower electronic states, 2 runs (108 to 117 atoms): 95 to 182 s each on 16 vCPUs (Intel Xeon).", "RPBE single point on a slab in our DFT code, with a search for lower electronic states, 2 runs (108 to 117 atoms): 89 to 122 s each on 16 vCPUs (Intel Xeon).", "searches for saddles and their ends with a learned potential, and not DFT (117 atoms): 42 s on one shared H100.", "rev-vdW-DF2 force constants of an adsorbate by finite differences in our DFT code, 2 runs (117 atoms): 752 to 790 s each on 16 vCPUs (AMD EPYC)."]}